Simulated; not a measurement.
{"formula": "CsKCa2Bi2", "space_group": "P4mm", "property": "effective masses", "method": {"name": "r²SCAN+rVV10 without spin–orbit coupling or phonons, as the bare bands' conductivity masses, averaged over each edge's carriers at 300 K", "program": "The DFT code and BoltzTraP2 26.3.1"}, "notes": ["A carrier's mass is the harmonic mean over directions.", "The distance to the next band is the least at one k-point, among the states within 0.1 eV of the edge.", "Spin–orbit coupling on its heavy atoms can change the masses markedly.", "Coordinates of k are in the reciprocal axes of the conventional cell.", "The remaining notes are on the crystal's structure and ground state.", "Without spin–orbit coupling, the gap in r²SCAN+rVV10 of a compound of Pb, Bi or Po can be far wider than the real one, as it is in PbTe and Bi₂Te₃.", "With spin–orbit coupling a gap in r²SCAN+rVV10 is usually too narrow, so it needn't be nearer the real one than the gap without."], "caution": "Some of these results are doubtful; see the notes after them.", "structure": {"cell": {"a": 5.433, "c": 8.64}, "sites": [["Cs", "1a", 0, 0, 0], ["K", "1b", 0.5, 0.5, 0.2733], ["Ca", "2c", 0.5, 0, 0.6343], ["Bi", "1a", 0, 0, 0.4368], ["Bi", "1b", 0.5, 0.5, 0.8346]], "relaxed_in": "r²SCAN+rVV10", "starting_structure": "a calculated one from the Open Quantum Materials Database"}, "values": {"electron_mass_mₑ": 0.21, "electron_masses_by_direction_mₑ": {"in the ab plane": 0.19, "along c": 0.26}, "electron_density_of_states_mass_mₑ": 0.2, "effective_density_of_conduction_states_at_300_K_per_cm3": 2.3e+18, "conduction_bottom_at": "Γ", "distance_to_the_next_conduction_band_eV": 0.84, "hole_mass_mₑ": 3.2, "hole_masses_by_direction_mₑ": {"in the ab plane": 2.3, "along c": 13}, "hole_density_of_states_mass_mₑ": 11, "effective_density_of_valence_states_at_300_K_per_cm3": 9.4e+20, "valence_top_at": "near k = (0.21, 0.21, 0)", "distance_to_the_next_valence_band_eV": 0.0}, "ground_state": {"method": "r²SCAN+rVV10", "program": "dft", "energy_above_hull_meV_per_atom": 14, "magnetic_order": "none"}, "notes_on_the_results": {"on_the_method": {"known_error": "We have no test on bands as narrow as its holes', whose masses depend strongly on the functional, and whose real carriers often hop as small polarons."}}, "run_times": {"this_property": ["r²SCAN+rVV10 single point with band energies, 2 runs (6 atoms, 36 k-points): 8 s (bands at 1 k-point) and 14 s (bands at 30 k-points) on 4 vCPUs (Intel Xeon).", "r²SCAN+rVV10 single point with band energies, 5 runs (6 atoms, 36 k-points): from 5 s (bands at 124 k-points) to 15 s (bands at 166 k-points) on 16 vCPUs, summing to 42 s.", "BoltzTraP2, band interpolation and Boltzmann transport (6 atoms, 6 bands, 532 irreducible k-points): 13 s on 4 vCPUs (Intel Xeon).", "Together these used 14 vCPU-minutes."]}}